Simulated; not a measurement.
{"film": "ZrAl3", "face": "D0₂₃-ZrAl₃(110)", "precursor": "Zr(CH3O)(MeCp)2(CH3)", "co_reactants": ["Al(N(CH3)2)3", "H2"], "abbreviations": {"MeCpH": "1-methylcyclopentadiene, C6H8", "MeCp": "methylcyclopentadienyl, C6H7"}, "about": "A calculated cycle of thermal atomic layer deposition (ALD), in growth on one face of the film itself, so it says nothing of nucleation on another material. Its values are calculated, and use a measurement only where they say so. The precursor and the process may never have been tried, and volatility wasn't calculated. * marks an adsorbed species, (g) a gas and (s) a solid. Formulas show which atoms are joined, and no multiple bonds.", "caveat": "In rev-vdW-DF2's tests of this slab with Cl, CO and an adatom, a finer k-mesh than the energies' moved an energy of adsorption by up to 0.03 eV (1.9%), a wider cell (where the site was the same) by 0.01 eV (0.7%), and more held layers by 0.05 eV (3.6%), where the percentages are of those energies' mean size. The film is taken to be this form of the crystal, though it may grow in another, or be amorphous.", "series": ["Thermal ALD on D0₂₃-ZrAl₃(110) with Al(N(CH3)2)3 and then H2, in which the metal's precursor changes", "Thermal ALD on D0₂₃-ZrAl₃(110) from Zr(CH3O)(MeCp)2(CH3), in which the co-reactant changes", "Thermal ALD from Zr(CH3O)(MeCp)2(CH3) and Al(N(CH3)2)3 and then H2, in which the film or its face changes"], "conditions": "Zr(CH3O)(MeCp)2(CH3) at 10 Pa for 2 s, then Al(N(CH3)2)3 at 100 Pa for 10 s, then H2 at 100 Pa for 10 s, each followed by 5 s in vacuum. Single Al(N(CH3)2)3 units are in equilibrium with larger molecules, which are taken to land as such units with no barrier.", "method": {"slab": "The slab was cut from the crystal at rev-vdW-DF2's lattice (a = 4.007, c = 17.296 Å), and is 8.6 Å thick, with its lowest 57% of atoms held and Al outermost. In rev-vdW-DF2 it had the lowest surface energy of 26 endings of 5 low-index faces that aren't polar, each in its smallest cell, at chemical potentials midway between those of the film's equilibria with its two neighbouring solids.", "dft": "Plane-wave PAW DFT in our DFT code. Each adsorbed fragment and each step was calculated alone on a slab about 11 to 14 Å wide. Learned potentials proposed poses and paths, and rev-vdW-DF2 gave the structures and the adsorbates' harmonic vibrations. r²SCAN+rVV10, optB88-vdW and RPBE are single points on those. optB88-vdW is close kin to rev-vdW-DF2, so their agreement shows little. RPBE has no dispersion, and can leave a molecule unbound on those structures, which acts as a false barrier to its landing, so its kinetics means little for bulky precursors.", "network": "The steps were listed by rule: the loss of each ligand, the scissions of small fragments, chosen transfers of H and of ligands, and the ways to volatile products. A step outside that list may be faster. A metal complex or silane that any of our cycles doses is taken only in the pose in which it lands, even where a step makes it on the face. Some have a form that is lower by 0.2 to about 2 eV, so such a step can be far too slow. A larger ligand breaks down only by the one or two routes that a rough search with the learned potential PET-MAD found easiest, and takes H in one order. That choice matters: for one Ru precursor, adding other cycles' carbon fragments cut the growth 7 to 600 times, and the precursor's own deposition thousands of times. The co-reactant by itself runs on all this cycle's steps, which depend on the precursor's ligands, so its own deposit, and whether growth counts as self-limited, can differ greatly between cycles on one face.", "rates": "Harmonic transition-state theory, on the adsorbates' own modes less a saddle's lowest, with those under 50 cm⁻¹ raised to that, and ideal gases with their full entropy. There's no tunnelling, and equivalent paths count once. Diffusion and a molecule's landing in its adsorbed state are assumed to have no barrier. An atom joins or leaves a solid, with no barrier, as a bare adatom. On a flat face a lone one usually lies well above the solid, so the last ligand may leave more easily at a real step or island. A metal atom can also do so with one of the face's O, as at a kink, and in a further run with one halogen. Either can give etching, which may or may not be real. Where DFT's layers of a compound film's own elements, or of Al or Zn, gather into islands, atoms also pass straight between those and the solids, which can speed etching as well as growth, though a step's values are a lone adatom's. Other atoms first have to leave theirs.", "simulation": "Our own mean-field rate equations, with 15 sites a nm² and nothing fitted to measurements, ran from the clean face for up to 100 cycles. Residues can go on building up for thousands, so even a growth that isn't marked as still changing may later fall, or stop. By-products never return, one with a metal, Si or B but no C or H leaves no faster than its vapour pressure in that functional allows (where it isn't also a reactant, and the calculated solids and 100 Pa of O2 can make it up; RPBE's is often many powers of ten above the others', and can give false etching), and the face keeps its structure. In a cycle, residues stay on top and block the face, and a solid that their chemical potentials favour is only noted. The precursor was also run by itself, on the steps that all its cycles on this face share, and once more with its metal's carbides, nitrides, oxides and phosphides free to grow and one atomic layer of the film within reach. Any carbon of its own can also become graphite, with no barrier, in a third such run, and in no other. In those three its own O, and its N except on a nitride, are crowded as its other fragments are. No other solid has a surface of its own, so the model can miss the growth of an oxide that ends a real window. The cycles ended sooner only where they repeated exactly, or were very slow to integrate. Any others are marked as still changing if their deposit varied by over 5% plus 0.005 atoms a nm² in the last 30, unless they swing. A swing's mean can depend on the time steps. The metal and each calculated compound of the film's two elements can grow, with no barrier to nucleation or to mixing, though a bare metal atom reaches a compound only through its pure solid, and one atomic layer of the earlier film can react in each cycle, or in the whole of a reactant's run by itself. Many windows rest on that depth. Bare foreign adatoms that are under 1e-20 a site name no solid, unless the face also holds islands of them, or bare carbon chains.", "crowding": "A fragment's binding weakens as in DFT's layers of it, or of one with the same two or more atoms other than H, and steeply beyond the densest, which a small cell can make too sharp for a large ligand. Any other, and NH3, is raised by the layer's spreading pressure times its van der Waals footprint, and if it's volatile by at most its binding. Any attraction in DFT's layers is left out, unless single atoms gather into islands. A gas with a calculated vapour pressure counts as volatile above 1e-4 Pa, a sharp switch that can itself start or stop the growth. Only this cycle's own layers lend their curves, so another cycle on this face may crowd the same fragment differently. A molecule that may lie on top of the layer takes almost no room, so one that evaporates slowly can pile up past a layer. A metal complex's saddle is raised as its reactants are, and any other by the mean of its two sides. There are no hydrogen bonds between unlike species, so NH3 and H2O are hindered too much. In 5678 of our rev-vdW-DF2 calculations of a fragment or a saddle in a layer of another, made after this rule was chosen, the mean rise was 0.52 eV, and 0.80 eV by this rule, whose mean error was 0.50 eV (77% of the rises' mean size). 40% of those layers were of O, CO, Cl or F, and 75% on pure metals. A full layer can jam, since a step's products need their whole size in it, which can give a false lack of growth. Growth can be very sensitive to those sizes: making one residue 7% smaller cut one cycle's a hundredfold, and giving fragments that differ only in H their own sizes, in place of one, moved some onsets by over 200 K, in several functionals alike. The model also assumes that H crowds only H, that bare metal atoms crowd only each other, that a co-reactant's own O, N, halogen, Si, B, Al or Zn species crowd only each other (but for O beside a halide or oxide precursor), and that all the rest crowd each other. In DFT's layers those groups do crowd each other. The assumption stands in for a real layer's defects and for reactions on top of it, so the groups' amounts can add up to more than a real face holds. One further run has a single group. Where a layer was calculated in two cells, and its lone fragment binds more strongly in the wider one than in the narrower, that gain is left out, as is any smaller repulsion."}, "checks_against_measurements": ["This model missed our pass mark against published processes (70% of each outcome right, and temperatures within 50 K, better than guessing their median and 75% in order). So did an earlier version, whose cases guided its changes. It ran at its own doses, on flat faces, and is fitted to no case, but wasn't built blind to any. Growth counted, self-limited or not, at any temperature that the paper tried, unless one foreign solid stayed favoured. The figures are rev-vdW-DF2's. Its new cases are too few for a pass. Of 6 processes that grew the metal, it grew it in 3, but all of those are just old cases with one more dose. In 6 that grew an oxide or a nitride, it grew no metal, but nothing else either. For 7 precursors, its temperatures of decomposition were a mean 219 K from the published ones (42% of the absolute temperature; +162 K with its sign), or 120 K (23%; +40 K) if their carbon can become graphite, against 85 K for guessing their median. Many of the published ones are only upper bounds, and one is disputed. On the old cases, which are no test of the changes, it grew the metal in 19 of the 24 that did (RPBE in 4, and rev-vdW-DF2 in 2 if every adsorbate crowds every other), and wrongly in 3 of the 11 that didn't. It was off by 78 K (16%; +58 K) in 18 lowest reported temperatures of growth, against 47 K for guessing, and by 267 K (50%; +255 K) in 8 of decomposition, or 126 K (24%; +37 K) with graphite, against 86 K. Temperatures outside 50 to 650 °C count as those ends, and without graphite 9 of the 15 precursors didn't decompose below 650 °C. Most of the processes that grew the metal burn the ligands of Ru, Rh or Ir, and none confirms the model's growth from a chloride, or of a silicide or an aluminide.", "The model also missed our pass mark on published processes for Co, Cu, Ni, Pt, W and four nitrides, with no silicide or aluminide among them. They were listed beforehand, but the model was then changed after runs on closely related cycles, and a few weren't calculated. In rev-vdW-DF2 it grew the metal in 13 of 15 that did (7 if every adsorbate crowds every other, and 4 in RPBE), though two of those were only a Cu precursor's own decomposition. The count stayed at 13 until more of nitrogen's steps were added, which made it 14, but that came after these results had been seen, so the gain is no test. It grew the metal in just 2 of 12 more that had been set aside as poorer tests. It grew a conducting nitride in 2 of 10 that did, and only from 450 °C. Of 28 that gave an oxide, another nitride or nothing, it wrongly grew the conductor in 11 (4 with that crowding), and nothing in 14. With O₂ or O₃ as the only co-reactant, all 12 processes of Co, Cu, Ni and W really gave oxides, but it gave the metal in 7. It was off by a mean 122 K (23% of the absolute temperature; +89 K with its sign) in 11 lowest reported temperatures of growth, most of all on the nitrides, against 79 K for guessing their median. In 11 temperatures of decomposition, many only bounds and none on Cu or Ni, it was off by 264 K (51%; +264 K), or 135 K (26%; +84 K) with graphite, against 66 K. Those figures count as 650 °C the 2 that didn't grow below that, and the 7 that didn't decompose (1 with graphite).", "Against the tabulated enthalpies of 26 whole reactions of 12 precursors (halides, carbonyls and RuO₄), for each molecule of precursor, the mean absolute error was 1.57 eV (47% of the mean size) in rev-vdW-DF2, 1.59 (47%) in r²SCAN+rVV10, 1.94 (57%) in optB88-vdW and 1.76 (52%) in RPBE. Every one was too far uphill in every method, so the methods' spread doesn't show this error. VASP repeated three of them in all but RPBE, and was a further 0.05 to 0.36 eV uphill (2% to 13% of the error). In rev-vdW-DF2, 93 differences between them of over 0.3 eV (5.1 on average) were 15% off, and 95% had the right sign. So rev-vdW-DF2 missed our pass mark (0.5 eV and 15%). For 3 that burn two precursors' ligands, the mean absolute error was 5.53 eV (8.9% of the mean size) in rev-vdW-DF2, 4.46 (7.1%) in r²SCAN+rVV10, 5.67 (9.1%) in optB88-vdW and 4.88 (7.8%) in RPBE. So rev-vdW-DF2 missed our pass mark (the same).", "Against 15 barriers of small molecules on Ru, Rh, Ir and NiAl, derived from measurements (three are those of functionals that match molecular beams, one of them RPBE), the mean absolute error was 0.41 eV (46% of the mean size) in rev-vdW-DF2, 0.50 (55%) in r²SCAN+rVV10, 0.35 (39%) in optB88-vdW and 0.16 (18%) in RPBE. On average rev-vdW-DF2 put the 7 from the gas 0.56 eV (77%) too low, the 5 splittings on the surface 0.29 eV (31%) too low and the 3 recombinations 0.28 eV (22%) too high. In rev-vdW-DF2, 29 differences between them of over 0.2 eV (0.87 on average) were 58% off, and 86% had the right sign. So rev-vdW-DF2 missed our pass mark (0.2 eV and 25%, with differences under 50% off and 85% right in sign). RPBE met it. Trends between faces are barely tested. No measured case had a halogen, a precursor or a large ligand, or was on Mo or a silicide.", "Against 9 binding energies of H, O and small molecules on Ru, Rh and Ir, derived from measurements, the mean absolute error was 0.33 eV (29% of the mean size) in rev-vdW-DF2, 0.49 (43%) in r²SCAN+rVV10, 0.33 (29%) in optB88-vdW and 0.29 (25%) in RPBE. In rev-vdW-DF2, all of them were too strong. RPBE's error is mostly that of NH₃ and two alkanes, which it binds too weakly or not at all. In rev-vdW-DF2, 7 differences between them of over 0.2 eV (0.61 on average) were 25% off, and 100% had the right sign. So rev-vdW-DF2 missed our pass mark (0.2 eV and 25%, with differences under 50% off and 85% right in sign). Trends between faces are barely tested. No measured case had a halogen, a precursor or a large ligand, or was on Mo or a compound."], "this_network": {"fragments": 120, "steps": {"with a saddle": 192, "with no saddle on their lowest proposed path": 5, "with an estimated top": 3, "dropped, since a fragment of theirs falls apart by itself": 1}, "layers": 21}, "how_steps_are_given": "Each functional's list is the reaction energy and the barrier (electronic, in eV), and log10 of the rate constant per second at 200, 300 and 400 °C. All are for the bare face, and count from reactants that lie apart, so crowding changes them. A rate is the constant times each reactant's coverage, and a landing's is for one site at its dose's pressure. The bonds and the prefactor are rev-vdW-DF2's, and the prefactor goes with the electronic barrier at 300 °C. The lists of fastest steps rank only scissions, chosen transfers and desorption, and not additions or most other reverse steps, which may be faster.", "cycle": {"simulation": "rev-vdW-DF2's at 400 °C", "outcome": "no growth of ZrAl3, with solid AlN favoured; the co-reactant by itself, from the clean face, goes on depositing its own metal", "route": "A closed route for one unit of film, which doesn't run at any useful rate. It's pieced together from the commonest steps in any of that simulation's cycles, with a preference for taking up a co-reactant and for ordinary by-products. On balance this route takes up no H2. It builds more of a large ligand than it takes up, by running that ligand's breakdown backwards. That is unlikely to be real, as the listed steps can make few other large molecules.", "net": {"reaction": "Zr(CH3O)(MeCp)2(CH3)(g) + 2 [Al(N(CH3)2)3]2(g) → ZrAl3(s) + Al(MeCp)(g) + 7/6 cyclo[C(CH2)CHCHCHCH](g) + 12 CH3NCH2(g) + CO(g) + 9 H2(g)", "electronic energy, and free energy at 200, 300 and 400 °C with each gas at 1 bar, in eV": {"rev-vdW-DF2": [27.14, 8.77, 5.57, 2.36], "r²SCAN+rVV10": [30.11, 11.73, 8.53, 5.33], "optB88-vdW": [28.03, 9.65, 6.46, 3.25], "RPBE": [20.7, 2.32, -0.88, -4.08]}, "agreement": "The functionals disagree on the sign at 300 °C, where they differ by up to 9.41 eV, or 176% of its mean size."}, "doses": [{"dose": "Zr(CH3O)(MeCp)2(CH3)", "sum": "Zr(CH3O)(MeCp)2(CH3)(g) + 4 Al* → ZrAl3(s) + Al(MeCp)(g) + cyclo[C(CH2)CHCHCHCH](g) + 1/6 cyclo[C(CH)CCCHCH]* + CO(g) + 13/4 H2(g)", "steps": [{"step": "Zr(CH3O)(MeCp)2(CH3)(g) → Zr(CH3O)(MeCp)2(CH3)*", "rev-vdW-DF2": [-1.31, 0.0, 3.7, 3.6, 3.6], "r²SCAN+rVV10": [-1.42, 0.0, 3.7, 3.6, 3.6], "optB88-vdW": [-1.47, 0.0, 3.7, 3.6, 3.6], "RPBE": [0.22, 0.22, -6.5, -5.9, -5.4]}, {"step": "Zr(CH3O)(MeCp)2(CH3)* → Zr(CH3O)(MeCp)2* + CH3*", "rev-vdW-DF2": [-0.73, 0.44, 8.7, 9.4, 10.0], "r²SCAN+rVV10": [-0.66, 0.48, 8.2, 9.0, 9.6], "optB88-vdW": [-0.71, 0.47, 8.3, 9.2, 9.8], "RPBE": [-0.73, 0.58, 7.1, 8.2, 8.9], "bonds_at_the_saddle": "Zr–C 3.28 Å", "log10_prefactor": 13.3}, {"step": "Zr(CH3O)(MeCp)2* → Zr(CH3O)(MeCp)* + (MeCp)*", "note": "Its lowest proposed path had no saddle. Any further barrier is the height of a pose on that path over the lowest one.", "rev-vdW-DF2": [-0.26, 0.59, 8.0, 9.1, 9.9], "r²SCAN+rVV10": [-0.3, 0.57, 8.2, 9.3, 10.1], "optB88-vdW": [-0.16, 0.71, 6.7, 8.1, 9.0], "RPBE": [-0.29, 0.88, 4.9, 6.5, 7.7], "log10_prefactor": 14.3}, {"step": "Zr(CH3O)(MeCp)* → Zr(MeCp)* + CH3O*", "rev-vdW-DF2": [-0.09, 0.82, 4.3, 5.8, 6.9], "r²SCAN+rVV10": [-0.08, 0.93, 3.1, 4.8, 6.0], "optB88-vdW": [-0.08, 0.83, 4.2, 5.7, 6.8], "RPBE": [-0.27, 0.74, 5.1, 6.5, 7.5], "bonds_at_the_saddle": "Zr–O 3.01 Å", "log10_prefactor": 13.0}, {"step": "Zr(MeCp)* → Zr(cyclo[C(CH2)CHCHCHCH])* + H*", "rev-vdW-DF2": [0.27, 0.93, 3.8, 5.2, 6.3], "r²SCAN+rVV10": [0.26, 1.0, 3.0, 4.6, 5.7], "optB88-vdW": [0.31, 1.0, 3.0, 4.6, 5.8], "RPBE": [0.44, 1.11, 1.8, 3.7, 4.9], "bonds_at_the_saddle": "C–H 1.66 Å", "log10_prefactor": 13.4}, {"step": "Zr(cyclo[C(CH2)CHCHCHCH])* → Zr* + cyclo[C(CH2)CHCHCHCH]*", "rev-vdW-DF2": [1.98, 2.56, -13.9, -9.3, -6.0], "r²SCAN+rVV10": [2.1, 2.77, -16.2, -11.2, -7.6], "optB88-vdW": [1.94, 2.48, -13.1, -8.6, -5.4], "RPBE": [2.01, 2.68, -15.2, -10.3, -6.9], "bonds_at_the_saddle": "Zr–C 3.39 Å", "log10_prefactor": 13.2}, {"step": "Al* + (MeCp)* → Al(MeCp)*", "note": "Its top is the highest of several saddles.", "rev-vdW-DF2": [0.02, 0.65, 5.4, 6.6, 7.5], "r²SCAN+rVV10": [-0.04, 0.72, 4.7, 6.0, 7.0], "optB88-vdW": [0.05, 0.67, 5.2, 6.4, 7.3], "RPBE": [-0.08, 0.69, 5.0, 6.2, 7.2], "bonds_at_the_saddle": "Al–C 2.50 Å", "log10_prefactor": 12.4}, {"step": "Al(MeCp)* → Al(MeCp)(g)", "rev-vdW-DF2": [1.91, 1.91, -2.3, 1.0, 3.4], "r²SCAN+rVV10": [2.24, 2.24, -5.8, -1.8, 0.9], "optB88-vdW": [1.84, 1.84, -1.5, 1.7, 3.9], "RPBE": [1.17, 1.17, 5.5, 7.5, 8.9], "log10_prefactor": 17.8}, {"step": "cyclo[C(CH2)CHCHCHCH]* → cyclo[C(CH2)CHCHCHCH](g)", "rev-vdW-DF2": [1.98, 1.98, -3.5, 0.1, 2.5], "r²SCAN+rVV10": [2.1, 2.1, -4.8, -1.0, 1.6], "optB88-vdW": [1.96, 1.96, -3.3, 0.2, 2.7], "RPBE": [0.99, 0.99, 7.0, 8.7, 9.9], "log10_prefactor": 17.4}, {"step": "CH3O* → CH3* + O*", "rev-vdW-DF2": [-0.94, 1.37, 0.2, 2.6, 4.4], "r²SCAN+rVV10": [-0.96, 1.4, 0.0, 2.4, 4.2], "optB88-vdW": [-1.06, 1.27, 1.3, 3.5, 5.1], "RPBE": [-0.88, 1.46, -0.7, 1.9, 3.7], "bonds_at_the_saddle": "C–O 2.11 Å", "log10_prefactor": 14.7}, {"step": "CH3* → CH2* + H*", "times": "2", "rev-vdW-DF2": [-0.19, 1.27, -0.1, 2.0, 3.5], "r²SCAN+rVV10": [-0.21, 1.28, -0.2, 1.9, 3.4], "optB88-vdW": [-0.19, 1.35, -0.9, 1.3, 2.9], "RPBE": [-0.04, 1.44, -1.8, 0.6, 2.3], "bonds_at_the_saddle": "C–H 1.62 Å", "log10_prefactor": 13.2}, {"step": "CH2* → CH* + H*", "times": "2", "rev-vdW-DF2": [0.4, 1.18, 2.0, 3.9, 5.3], "r²SCAN+rVV10": [0.32, 1.28, 0.9, 3.1, 4.6], "optB88-vdW": [0.4, 1.22, 1.6, 3.6, 5.0], "RPBE": [0.58, 1.36, 0.1, 2.4, 4.0], "bonds_at_the_saddle": "C–H 1.75 Å", "log10_prefactor": 14.3}, {"step": "CH* → C* + H*", "times": "5/3", "rev-vdW-DF2": [0.66, 1.62, -3.1, -0.2, 1.7], "r²SCAN+rVV10": [0.78, 1.88, -5.8, -2.5, -0.2], "optB88-vdW": [0.62, 1.62, -3.0, -0.2, 1.8], "RPBE": [0.76, 1.75, -4.4, -1.4, 0.8], "bonds_at_the_saddle": "C–H 1.59 Å", "log10_prefactor": 14.0}, {"step": "2 C* → C2*", "times": "1/3", "rev-vdW-DF2": [-0.29, 1.29, -0.5, 1.9, 3.5], "r²SCAN+rVV10": [-0.22, 1.49, -2.6, 0.1, 2.0], "optB88-vdW": [-0.17, 1.37, -1.3, 1.2, 2.9], "RPBE": [-0.49, 1.21, 0.4, 2.6, 4.1], "bonds_at_the_saddle": "C–C 2.37 Å", "log10_prefactor": 13.2}, {"step": "C2* + H* → CHC*", "times": "1/6", "rev-vdW-DF2": [-0.36, 0.54, 7.3, 8.3, 9.0], "r²SCAN+rVV10": [-0.37, 0.61, 6.6, 7.7, 8.5], "optB88-vdW": [-0.32, 0.54, 7.3, 8.3, 9.0], "RPBE": [-0.36, 0.56, 7.1, 8.2, 8.9], "bonds_at_the_saddle": "C–H 1.86 Å", "log10_prefactor": 13.1}, {"step": "CHC* + CH* → CHCHC*", "times": "1/6", "rev-vdW-DF2": [-0.54, 0.82, 3.9, 5.4, 6.5], "r²SCAN+rVV10": [-0.48, 0.86, 3.4, 5.1, 6.2], "optB88-vdW": [-0.48, 0.84, 3.6, 5.2, 6.3], "RPBE": [-0.64, 0.81, 3.9, 5.5, 6.5], "bonds_at_the_saddle": "C–C 2.09 Å", "log10_prefactor": 12.6}, {"step": "CHCHC* + C2* → CCHCHCC*", "times": "1/6", "rev-vdW-DF2": [-0.45, 1.0, 1.9, 3.8, 5.1], "r²SCAN+rVV10": [-0.57, 1.06, 1.3, 3.3, 4.7], "optB88-vdW": [-0.47, 1.03, 1.6, 3.5, 4.9], "RPBE": [-0.48, 1.1, 0.9, 2.9, 4.4], "bonds_at_the_saddle": "C–C 2.10 Å", "log10_prefactor": 12.6}, {"step": "CCHCHCC* + CH* → CHCCHCHCC*", "times": "1/6", "rev-vdW-DF2": [-0.16, 0.93, 2.5, 4.2, 5.4], "r²SCAN+rVV10": [0.11, 1.24, -0.8, 1.4, 3.0], "optB88-vdW": [0.01, 1.03, 1.4, 3.3, 4.6], "RPBE": [-0.15, 0.93, 2.4, 4.1, 5.3], "bonds_at_the_saddle": "C–C 2.32 Å", "log10_prefactor": 12.3}, {"step": "CHCCHCHCC* → cyclo[C(CH)CCCHCH]*", "times": "1/6", "rev-vdW-DF2": [-0.69, 0.93, 2.9, 4.7, 5.9], "r²SCAN+rVV10": [-0.75, 0.95, 2.7, 4.5, 5.8], "optB88-vdW": [-0.69, 0.9, 3.2, 4.9, 6.1], "RPBE": [-0.76, 0.81, 4.2, 5.7, 6.8], "bonds_at_the_saddle": "C–C 2.22 Å", "log10_prefactor": 12.8}, {"step": "C* + O* → CO*", "note": "Its lowest proposed path had no saddle. Any further barrier is the height of a pose on that path over the lowest one.", "rev-vdW-DF2": [1.55, 1.91, -7.2, -3.6, -1.0], "r²SCAN+rVV10": [1.75, 2.09, -9.1, -5.2, -2.4], "optB88-vdW": [1.76, 2.06, -8.8, -4.9, -2.1], "RPBE": [1.1, 1.78, -5.8, -2.4, 0.0], "log10_prefactor": 13.2}, {"step": "CO* → CO(g)", "rev-vdW-DF2": [1.08, 1.08, 4.8, 6.6, 7.9], "r²SCAN+rVV10": [1.06, 1.06, 5.0, 6.8, 8.1], "optB88-vdW": [1.03, 1.03, 5.3, 7.0, 8.3], "RPBE": [0.66, 0.66, 9.3, 10.3, 11.1], "log10_prefactor": 16.1}, {"step": "2 H* → H2*", "times": "13/4", "note": "Its top is the highest of several saddles.", "rev-vdW-DF2": [0.5, 1.0, 2.9, 4.7, 6.0], "r²SCAN+rVV10": [0.6, 1.1, 1.8, 3.8, 5.2], "optB88-vdW": [0.48, 1.07, 2.1, 4.1, 5.5], "RPBE": [0.38, 1.03, 2.6, 4.5, 5.8], "bonds_at_the_saddle": "H–H 1.08 Å", "log10_prefactor": 13.5}, {"step": "H2* → H2(g)", "times": "13/4", "rev-vdW-DF2": [0.06, 0.06, 11.4, 11.4, 11.3], "r²SCAN+rVV10": [0.05, 0.05, 11.5, 11.4, 11.4], "optB88-vdW": [0.07, 0.07, 11.3, 11.3, 11.2], "RPBE": [-0.01, 0.0, 12.1, 11.9, 11.8], "log10_prefactor": 11.9}, {"step": "Zr* → Zr(s)", "reaction_energy_eV": {"rev-vdW-DF2": -0.55, "r²SCAN+rVV10": -0.43, "optB88-vdW": -0.56, "RPBE": -0.34}}, {"step": "1/2 Zr(s) + Al* → 1/2 ZrAl2(s)", "times": "2", "reaction_energy_eV": {"rev-vdW-DF2": -0.83, "r²SCAN+rVV10": -0.98, "optB88-vdW": -0.8, "RPBE": -0.8}}, {"step": "ZrAl2(s) + Al* → ZrAl3(s)", "reaction_energy_eV": {"rev-vdW-DF2": -0.38, "r²SCAN+rVV10": -0.33, "optB88-vdW": -0.37, "RPBE": -0.32}}]}, {"dose": "Al(N(CH3)2)3", "sum": "2 [Al(N(CH3)2)3]2(g) → 4 Al* + 12 CH3NCH2(g) + 6 H2(g)", "steps": [{"step": "[Al(N(CH3)2)3]2(g) → 2 Al(N(CH3)2)3*", "times": "2", "rev-vdW-DF2": [-3.89, 0.0, 4.7, 4.6, 4.3], "r²SCAN+rVV10": [-4.02, 0.0, 4.7, 4.6, 4.5], "optB88-vdW": [-3.81, 0.0, 4.7, 4.6, 4.5], "RPBE": [-1.46, 0.0, -0.3, -1.7, -2.7]}, {"step": "Al(N(CH3)2)3* → Al(N(CH3)2)2* + N(CH3)2*", "times": "4", "rev-vdW-DF2": [-0.73, 0.57, 6.3, 7.3, 8.1], "r²SCAN+rVV10": [-0.74, 0.62, 5.8, 6.9, 7.7], "optB88-vdW": [-0.65, 0.61, 5.8, 7.0, 7.8], "RPBE": [-0.89, 0.6, 6.0, 7.1, 7.9], "bonds_at_the_saddle": "Al–N 2.85 Å", "log10_prefactor": 12.4}, {"step": "Al(N(CH3)2)2* → Al(N(CH3)2)* + N(CH3)2*", "times": "4", "rev-vdW-DF2": [0.03, 0.88, 4.6, 6.2, 7.3], "r²SCAN+rVV10": [-0.01, 0.99, 3.3, 5.1, 6.4], "optB88-vdW": [0.06, 0.87, 4.7, 6.3, 7.4], "RPBE": [0.03, 0.84, 5.0, 6.5, 7.6], "bonds_at_the_saddle": "Al–N 3.17 Å", "log10_prefactor": 13.9}, {"step": "Al(N(CH3)2)* → Al* + N(CH3)2*", "times": "4", "rev-vdW-DF2": [-0.59, 0.61, 7.8, 8.9, 9.6], "r²SCAN+rVV10": [-0.6, 0.76, 6.2, 7.6, 8.6], "optB88-vdW": [-0.57, 0.59, 8.0, 9.1, 9.8], "RPBE": [-0.58, 0.48, 9.1, 10.0, 10.6], "bonds_at_the_saddle": "Al–N 3.12 Å", "log10_prefactor": 14.2}, {"step": "N(CH3)2* → CH3NCH2* + H*", "times": "12", "rev-vdW-DF2": [0.98, 1.55, -1.7, 1.0, 2.8], "r²SCAN+rVV10": [1.07, 1.67, -3.0, -0.1, 1.9], "optB88-vdW": [0.95, 1.49, -1.1, 1.4, 3.3], "RPBE": [1.18, 1.46, -0.7, 1.8, 3.5], "bonds_at_the_saddle": "C–H 2.05 Å", "log10_prefactor": 14.6}, {"step": "CH3NCH2* → CH3NCH2(g)", "times": "12", "rev-vdW-DF2": [1.59, 1.59, 1.7, 4.6, 6.5], "r²SCAN+rVV10": [1.68, 1.68, 0.8, 3.8, 5.9], "optB88-vdW": [1.64, 1.64, 1.2, 4.1, 6.2], "RPBE": [0.67, 0.67, 11.6, 12.7, 13.1], "log10_prefactor": 18.6}, {"step": "2 H* → H2*", "times": "6", "values": "as above"}, {"step": "H2* → H2(g)", "times": "6", "values": "as above"}]}, {"dose": "H2", "sum": "1/6 cyclo[C(CH)CCCHCH]* + 1/4 H2(g) → 1/6 cyclo[C(CH2)CHCHCHCH](g)", "steps": [{"step": "H2(g) → H2*", "times": "1/4", "rev-vdW-DF2": [-0.06, 0.0, 5.8, 5.7, 5.7], "r²SCAN+rVV10": [-0.05, 0.0, 5.8, 5.7, 5.7], "optB88-vdW": [-0.07, 0.0, 5.8, 5.7, 5.7], "RPBE": [0.01, 0.01, 5.8, 5.7, 5.7]}, {"step": "H2* → 2 H*", "times": "1/4", "note": "Its top is the highest of several saddles.", "rev-vdW-DF2": [-0.5, 0.49, 5.4, 6.1, 6.6], "r²SCAN+rVV10": [-0.6, 0.51, 5.2, 6.0, 6.5], "optB88-vdW": [-0.48, 0.59, 4.4, 5.3, 5.9], "RPBE": [-0.38, 0.65, 3.7, 4.7, 5.4], "bonds_at_the_saddle": "H–H 1.08 Å", "log10_prefactor": 10.4}, {"step": "cyclo[C(CH)CCCHCH]* + H* → cyclo[C(CH2)CCCHCH]*", "times": "1/6", "rev-vdW-DF2": [-0.18, 1.16, 1.0, 3.2, 4.7], "r²SCAN+rVV10": [-0.19, 1.21, 0.5, 2.7, 4.3], "optB88-vdW": [-0.21, 1.23, 0.3, 2.6, 4.2], "RPBE": [-0.34, 1.24, 0.2, 2.5, 4.1], "bonds_at_the_saddle": "C–H 1.52 Å", "log10_prefactor": 13.4}, {"step": "cyclo[C(CH2)CCCHCH]* + H* → cyclo[C(CH2)CCHCHCH]*", "times": "1/6", "rev-vdW-DF2": [0.23, 1.43, -1.7, 0.9, 2.8], "r²SCAN+rVV10": [0.24, 1.49, -2.4, 0.3, 2.3], "optB88-vdW": [0.2, 1.49, -2.3, 0.4, 2.3], "RPBE": [0.11, 1.45, -2.0, 0.7, 2.6], "bonds_at_the_saddle": "C–H 1.71 Å", "log10_prefactor": 13.5}, {"step": "cyclo[C(CH2)CCHCHCH]* + H* → cyclo[C(CH2)CHCHCHCH]*", "times": "1/6", "rev-vdW-DF2": [-0.35, 0.92, 3.8, 5.5, 6.7], "r²SCAN+rVV10": [-0.38, 0.9, 4.0, 5.6, 6.8], "optB88-vdW": [-0.3, 1.05, 2.5, 4.4, 5.7], "RPBE": [-0.57, 0.87, 4.4, 6.0, 7.1], "bonds_at_the_saddle": "C–H 1.76 Å", "log10_prefactor": 13.6}, {"step": "cyclo[C(CH2)CHCHCHCH]* → cyclo[C(CH2)CHCHCHCH](g)", "times": "1/6", "values": "as above"}]}]}, "competing_reactions": {"fastest_steps_of_each_reactant_and_ligand": {"Zr(CH3O)(MeCp)2(CH3)*": [{"step": "Zr(CH3O)(MeCp)2(CH3)* → Zr(CH3O)(MeCp)2* + CH3*", "values": "as above"}, {"step": "Zr(CH3O)(MeCp)2(CH3)* → Zr(CH3O)(MeCp)2(CH3)(g)", "rev-vdW-DF2": [1.31, 1.31, 7.0, 9.2, 10.7], "r²SCAN+rVV10": [1.42, 1.42, 5.7, 8.2, 9.9], "optB88-vdW": [1.47, 1.47, 5.2, 7.8, 9.5], "RPBE": [-0.22, 0.0, 13.0, 13.1, 13.1], "log10_prefactor": 20.7}, {"step": "Zr(CH3O)(MeCp)2(CH3)* → Zr(CH3O)(MeCp)2(CH2)* + H*", "rev-vdW-DF2": [-0.68, 0.66, 7.1, 8.0, 8.7], "r²SCAN+rVV10": [-0.76, 0.71, 6.5, 7.6, 8.3], "optB88-vdW": [-0.64, 0.72, 6.3, 7.4, 8.2], "RPBE": [-0.36, 0.89, 4.6, 6.0, 7.0], "bonds_at_the_saddle": "C–H 1.53 Å", "log10_prefactor": 13.8}], "Al(N(CH3)2)3*": [{"step": "Al(N(CH3)2)3* → Al(N(CH3)2)2* + N(CH3)2*", "values": "as above"}, {"step": "Al(N(CH3)2)3* → Al(N(CH3)2)3(g)", "rev-vdW-DF2": [2.89, 2.89, -10.4, -5.2, -1.5], "r²SCAN+rVV10": [3.07, 3.07, -12.2, -6.7, -2.8], "optB88-vdW": [2.92, 2.92, -10.7, -5.4, -1.7], "RPBE": [1.16, 1.16, 8.1, 10.1, 11.5], "log10_prefactor": 20.3}], "H2*": [{"step": "H2* → H2(g)", "values": "as above"}, {"step": "H2* → 2 H*", "values": "as above"}], "CH3*": [{"step": "CH3* → CH2* + H*", "values": "as above"}, {"step": "CH3* → CH3(g)", "rev-vdW-DF2": [2.19, 2.19, -6.6, -2.8, -0.2], "r²SCAN+rVV10": [2.03, 2.03, -5.0, -1.5, 1.0], "optB88-vdW": [2.19, 2.19, -6.7, -2.8, -0.2], "RPBE": [1.84, 1.84, -3.0, 0.2, 2.4], "log10_prefactor": 16.4}], "(MeCp)*": [{"step": "(MeCp)* → cyclo[C(CH3)CHCCHCH]* + H*", "rev-vdW-DF2": [0.31, 1.25, 1.3, 3.3, 4.7], "r²SCAN+rVV10": [0.33, 1.31, 0.6, 2.7, 4.2], "optB88-vdW": [0.29, 1.35, 0.2, 2.4, 4.0], "RPBE": [0.29, 1.37, 0.0, 2.2, 3.8], "bonds_at_the_saddle": "C–H 1.68 Å", "log10_prefactor": 14.3}, {"step": "(MeCp)* → cyclo[C(CH2)CHCHCHCH]* + H*", "rev-vdW-DF2": [0.3, 1.28, 0.4, 2.4, 3.9], "r²SCAN+rVV10": [0.33, 1.39, -0.8, 1.5, 3.1], "optB88-vdW": [0.32, 1.3, 0.2, 2.3, 3.7], "RPBE": [0.45, 1.47, -1.6, 0.8, 2.5], "bonds_at_the_saddle": "C–H 1.76 Å", "log10_prefactor": 13.7}], "CH3O*": [{"step": "CH3O* → CH3* + O*", "values": "as above"}, {"step": "CH3O* → HCHO* + H*", "rev-vdW-DF2": [0.87, 1.99, -6.6, -3.3, -0.9], "r²SCAN+rVV10": [0.98, 2.09, -7.7, -4.2, -1.7], "optB88-vdW": [0.82, 2.03, -7.1, -3.7, -1.2], "RPBE": [0.85, 2.1, -7.8, -4.3, -1.8], "bonds_at_the_saddle": "C–H 1.74 Å", "log10_prefactor": 14.2}], "N(CH3)2*": [{"step": "N(CH3)2* → CH3NCH2* + H*", "values": "as above"}, {"step": "N(CH3)2* → CH3N* + CH3*", "rev-vdW-DF2": [-0.1, 2.13, -7.3, -3.5, -0.8], "r²SCAN+rVV10": [-0.07, 2.31, -9.1, -5.0, -2.1], "optB88-vdW": [-0.21, 2.08, -6.7, -3.0, -0.4], "RPBE": [-0.07, 2.15, -7.4, -3.6, -0.9], "bonds_at_the_saddle": "N–C 2.25 Å", "log10_prefactor": 15.3}]}, "the_precursor_alone": {"about": "One dose and purge of the precursor on the clean face at 400 °C, in rev-vdW-DF2's simulation.", "gases_given_off_less_taken_up_per_nm2": {"H2(g)": 5.3, "Zr(CH3O)(MeCp)2(CH3)(g)": -1.0, "cyclo[C(CH2)CHCHCHCH](g)": 0.027, "CH4(g)": 0.018, "Al(MeCp)(g)": 0.0056}, "left_on_each_nm2": {"O*": 1.0, "Zr(cyclo[C(CH2)CHCHCHCH])*": 1.0, "cyclo[C(CH)CCCHCH]*": 0.92, "C*": 0.45, "cyclo[CCCCHCH]*": 0.33, "Al*": 0.2}, "one_of_its_routes": "Zr(CH3O)(MeCp)2(CH3)(g) → Zr(cyclo[C(CH2)CHCHCHCH])* + cyclo[C(CH)CCCHCH]* + 2/5 cyclo[CCCCHCH]* + 51/10 H2(g) + O*", "steps": [{"step": "Zr(CH3O)(MeCp)2(CH3)(g) → Zr(CH3O)(MeCp)2(CH3)*", "values": "as above"}, {"step": "Zr(CH3O)(MeCp)2(CH3)* → Zr(CH3O)(MeCp)2* + CH3*", "values": "as above"}, {"step": "Zr(CH3O)(MeCp)2* → Zr(CH3O)(MeCp)* + (MeCp)*", "values": "as above"}, {"step": "Zr(CH3O)(MeCp)* → Zr(MeCp)* + CH3O*", "values": "as above"}, {"step": "Zr(MeCp)* → Zr(cyclo[C(CH2)CHCHCHCH])* + H*", "values": "as above"}, {"step": "(MeCp)* → cyclo[C(CH3)CHCCHCH]* + H*", "values": "as above"}, {"step": "cyclo[C(CH3)CHCCHCH]* → cyclo[C(CH2)CHCCHCH]* + H*", "rev-vdW-DF2": [0.25, 1.15, 1.3, 3.1, 4.5], "r²SCAN+rVV10": [0.27, 1.26, 0.1, 2.2, 3.7], "optB88-vdW": [0.3, 1.11, 1.7, 3.5, 4.8], "RPBE": [0.7, 1.28, -0.1, 2.0, 3.5], "bonds_at_the_saddle": "C–H 2.04 Å", "log10_prefactor": 13.3}, {"step": "cyclo[C(CH2)CHCCHCH]* → cyclo[C(CH2)CCCHCH]* + H*", "rev-vdW-DF2": [-0.14, 0.82, 5.6, 6.9, 7.8], "r²SCAN+rVV10": [-0.13, 0.88, 4.9, 6.3, 7.4], "optB88-vdW": [-0.17, 0.82, 5.5, 6.8, 7.8], "RPBE": [-0.08, 0.9, 4.7, 6.1, 7.2], "bonds_at_the_saddle": "C–H 1.73 Å", "log10_prefactor": 14.1}, {"step": "cyclo[C(CH2)CCCHCH]* → cyclo[C(CH)CCCHCH]* + H*", "rev-vdW-DF2": [0.18, 1.34, 0.5, 2.7, 4.3], "r²SCAN+rVV10": [0.19, 1.4, -0.1, 2.2, 3.9], "optB88-vdW": [0.21, 1.44, -0.5, 1.9, 3.6], "RPBE": [0.34, 1.58, -2.0, 0.7, 2.5], "bonds_at_the_saddle": "C–H 1.52 Å", "log10_prefactor": 14.5}, {"step": "CH3O* → CH3* + O*", "values": "as above"}, {"step": "CH3* → CH2* + H*", "times": "2", "values": "as above"}, {"step": "CH2* → CH* + H*", "times": "2", "values": "as above"}, {"step": "2 CH* → C2H2*", "times": "4/5", "rev-vdW-DF2": [-0.13, 0.97, 2.0, 3.8, 5.0], "r²SCAN+rVV10": [-0.02, 1.27, -1.2, 1.1, 2.8], "optB88-vdW": [-0.02, 1.03, 1.3, 3.3, 4.6], "RPBE": [-0.18, 0.96, 2.1, 3.9, 5.1], "bonds_at_the_saddle": "C–C 2.19 Å", "log10_prefactor": 12.3}, {"step": "C2H2* → CHC* + H*", "times": "4/5", "rev-vdW-DF2": [0.8, 1.63, -2.1, 0.7, 2.7], "r²SCAN+rVV10": [0.99, 1.89, -4.8, -1.6, 0.7], "optB88-vdW": [0.78, 1.61, -1.8, 0.9, 2.8], "RPBE": [0.84, 1.67, -2.4, 0.4, 2.4], "bonds_at_the_saddle": "C–H 1.92 Å", "log10_prefactor": 15.1}, {"step": "CHC* → C2* + H*", "times": "2/5", "rev-vdW-DF2": [0.36, 0.9, 5.0, 6.5, 7.5], "r²SCAN+rVV10": [0.37, 0.98, 4.1, 5.8, 6.9], "optB88-vdW": [0.32, 0.86, 5.4, 6.8, 7.8], "RPBE": [0.36, 0.92, 4.8, 6.3, 7.4], "bonds_at_the_saddle": "C–H 1.86 Å", "log10_prefactor": 14.4}, {"step": "CHC* + CH* → CHCHC*", "times": "2/5", "values": "as above"}, {"step": "CHCHC* + C2* → CCHCHCC*", "times": "2/5", "values": "as above"}, {"step": "CCHCHCC* → cyclo[CCCCHCH]*", "times": "2/5", "rev-vdW-DF2": [-0.28, 0.64, 5.7, 6.8, 7.6], "r²SCAN+rVV10": [-0.16, 0.81, 3.8, 5.3, 6.4], "optB88-vdW": [-0.21, 0.66, 5.5, 6.6, 7.5], "RPBE": [-0.3, 0.59, 6.1, 7.2, 8.0], "bonds_at_the_saddle": "C–C 2.38 Å", "log10_prefactor": 12.4}, {"step": "2 H* → H2*", "times": "51/10", "values": "as above"}, {"step": "H2* → H2(g)", "times": "51/10", "values": "as above"}]}, "by_thermodynamics": {"about": "Each reactant's most favourable overall reaction by itself or with the film, whatever its rate, among the calculated solids and this network's gases, by rev-vdW-DF2's free energy at 300 °C.", "Zr(CH3O)(MeCp)2(CH3)": {"reaction": "54/13 ZrAl3(s) + Zr(CH3O)(MeCp)2(CH3)(g) → 1/3 Al2O3(s) + 2.949 Al4C3(s) + 67/13 ZrC(s) + 10 H2(g)", "electronic energy, and free energy at 200, 300 and 400 °C with each gas at 1 bar, in eV": {"rev-vdW-DF2": [-5.54, -12.14, -13.01, -13.91], "r²SCAN+rVV10": [-6.08, -12.68, -13.55, -14.45], "optB88-vdW": [-7.47, -14.07, -14.94, -15.84], "RPBE": [-0.17, -6.77, -7.64, -8.54]}, "agreement": "The functionals agree on the sign at 300 °C, where they differ by up to 7.30 eV, or 59% of its mean size."}, "Al(N(CH3)2)3": {"reaction": "60/13 ZrAl3(s) + [Al(N(CH3)2)3]2(g) → 32/13 Al4C3(s) + 6 AlN(s) + 60/13 ZrC(s) + 18 H2(g)", "electronic energy, and free energy at 200, 300 and 400 °C with each gas at 1 bar, in eV": {"rev-vdW-DF2": [-12.5, -25.34, -27.14, -29.0], "r²SCAN+rVV10": [-13.19, -26.04, -27.84, -29.7], "optB88-vdW": [-15.01, -27.85, -29.66, -31.51], "RPBE": [-6.61, -19.45, -21.25, -23.11]}, "agreement": "The functionals agree on the sign at 300 °C, where they differ by up to 8.41 eV, or 32% of its mean size."}, "H2": "none"}, "decomposition_in_the_gas": {"method": "Single points in Gaussian bases in our DFT code, on PBE0-D3(BJ) structures, for the single steps that a search with the learned potential OrbMol-v2 found likeliest. Saddles have transition-state theory's rates, and bonds that break without one a ceiling, from rejoining at every collision. The rates are for 10 Pa of the vapour in 100 Pa of N2, and are forward ones alone, so less is lost where the products rejoin. Surfaces, chains and routes of several steps aren't counted, and can be far faster. Against 5 measured rates of silanes' and aluminium alkyls' eliminations at high pressure, the rates were off by a mean factor of 18.1 in ωB97M-V, 19.8 in PBE0-D3(BJ) and 86.0 in r²SCAN-D4. As free-energy barriers, in ωB97M-V, 8 differences between them of over 0.2 eV (0.68 on average) were 29% off, and 100% had the right sign. So ωB97M-V missed our pass mark (tenfold, with differences under 50% off and 85% right in sign). No transition metal's rate was checked, nor the slowing at low pressure. These rates aren't in the simulation.", "Zr(CH3O)(MeCp)2(CH3)": {"fastest_at_400_°C": "Zr(CH3O)(MeCp)2(CH3) → Zr(HCHO)(MeCp)2 + CH4", "log10 of the calculated channels' forward rate per second at 200, 300 and 400 °C": {"ωB97M-V": [-4.4, -1.5, 0.6], "PBE0-D3(BJ)": [-2.4, 0.2, 2.0], "r²SCAN-D4": [-1.9, 0.6, 2.4], "ωB97M(2)": [-3.8, -0.9, 1.0]}}, "Al(N(CH3)2)3": {"fastest_at_400_°C": "Al(N(CH3)2)3 → AlH(N(CH3)2)2 + CH3NCH2", "doubts": ["These are the rates of the route through single Al(N(CH3)2)3 alone, and neither the vapour's rate nor a ceiling on it: at 300 °C it's mostly oligomers, which may decompose far faster by themselves.", "Some of these results are doubtful; see the notes after them."], "log10 of the calculated channels' forward rate per second at 200, 300 and 400 °C": {"ωB97M-V": [-10.5, -5.0, -1.2], "PBE0-D3(BJ)": [-9.6, -4.3, -0.5], "r²SCAN-D4": [-8.3, -3.2, 0.4], "ωB97M(2)": [-10.5, -5.0, -1.2], "CCSD(T)": [-10.8, -5.3, -1.4]}, "notes_on_the_results": {"doubts": ["The splitting of Al2(N(CH3)2)6 isn't counted as decomposition. In ωB97M-V, under 0.1% of the formula units in 10 Pa are single Al(N(CH3)2)3 at 100 °C, and 16.8% at 400 °C. The total lacks their reactions with each other, and the oligomers' own channels."]}}, "H2": {"fastest_at_400_°C": "H2 → 2 H", "log10 of a ceiling on the calculated channels' forward rate per second at 200, 300 and 400 °C": {"ωB97M-V": [-39.8, -31.6, -25.8], "PBE0-D3(BJ)": [-38.0, -30.1, -24.5], "r²SCAN-D4": [-39.4, -31.3, -25.6], "ωB97M(2)": [-39.8, -31.6, -25.8], "CCSD(T)": [-40.2, -31.9, -26.1]}}}}, "simulated_growth": {"about": "Simulated every 25 °C. Growth is the metal's atoms a nm² in the last cycle, and counts from 0.15. It's unlimited, as in chemical vapour deposition, if it's over 30 or if a dose of the precursor by itself still deposits over a quarter as much after 200 to 1,900 s of it, on the shared steps, which lack any traps or routes that this cycle's add. That deposit may then still be changing, by tenfold or more. What one reactant deposits otherwise is named at about that share, and etching is a net loss of the metal. Such rates assume an endless supply of gas. Self-limited growth needn't be saturated, since the cycle may clear the residues that stop a reactant by itself. A window is where growth is self-limited, the metal's share of the deposit is within 9 at.% of the film's, the precursor doesn't go on depositing with its residues, and no foreign solid is named. One is named only if it's favoured at the end of every dose (in unlimited growth, of the precursor's), among the elements and the incomplete set of compounds, nearly all binary, that were calculated. The face also has to hold over one atom a nm² of each of its foreign elements, even if only in whole ligands, so a solid may be favoured within a window too. Of several, the one that gains most for each of its atoms is named, though another may be more stable. All four functionals put every checked deposition from a halide, a carbonyl or RuO4 too far uphill, by about half of its enthalpy's mean size, so a lack of growth, or etching, may be false even where they agree.", "doubt": "The precursor's carbon has no sink in the model's main runs, so any that stays shuts the face, and limits the growth by assumption. A lack of deposition by the precursor alone, or a window's upper end, is therefore no sign that it's stable. In the other limit, if its carbon can also become graphite with no barrier, which may be too easy, the precursor alone still stops up to 650 °C in rev-vdW-DF2. Other residues, or fragments that don't reach bare C, can still shut the face, so that is no sign of stability either. Near or below the simulated amounts of N*, DFT's layers rebuild the face or react, so their saturation is unsure, and a real face may go on reacting.", "rev-vdW-DF2": {"outcomes": {"50 to 175 °C": "no growth of ZrAl3, with solid ZrC favoured", "200 to 300 °C": "no growth of ZrAl3, with solid AlN favoured", "325 °C": "no growth of ZrAl3, with solid AlN favoured; the co-reactant by itself, from the clean face, goes on depositing its own metal", "350 to 375 °C": "the cycles deposit an excess of the co-reactant's metal, with solid AlN favoured; the co-reactant by itself, from the clean face, goes on depositing its own metal", "400 to 450 °C": "no growth of ZrAl3, with solid AlN favoured; the co-reactant by itself, from the clean face, goes on depositing its own metal", "475 to 650 °C": "the equations couldn't be integrated"}, "°C": [100, 150, 200, 250, 300, 350, 400], "Zr in a cycle": [0, 0, 0, 0, 0, 0, 0], "Al in a cycle": [0, 0, 0, 0.22, 0.75, 1.8, 0.12], "Zr from the precursor alone, with no sink for its carbon": [0, 0, 0, 0, 0, 0, 0], "Zr from the precursor alone, if its residues can form solids, and its carbon graphite, with no barrier": [0, 0, 0, 0, 0, 0, 0], "atoms from Al(N(CH3)2)3 alone, in one dose after a long exposure of the clean face": [0, 0, 0, 0.12, 0.028, 0.65, 85], "still_changing_in_the_last_cycle": "175, 225 and 300 to 425 °C", "C left in broken ligands by its first dose": [0.99, 6.4, 12, 13, 14, 14, 14], "at_400_°C_where_the_cycles_give_no_growth": {"left_on_each_nm2": {"Al*": 10, "N*": 7.6, "O*": 2.5, "Zr(cyclo[C(CH2)CHCHCHCH])*": 2.5}, "most_limiting_step": "The face is still slowly filling with C and O, of which the doses remove less than they bring."}}, "r²SCAN+rVV10": {"outcomes": {"50 °C": "no growth of ZrAl3, with solid Al2O3 favoured", "75 to 250 °C": "no growth of ZrAl3, with solid AlN favoured", "275 to 325 °C": "no growth of ZrAl3, with solid AlN favoured; the co-reactant by itself, from the clean face, goes on depositing its own metal", "350 to 400 °C": "no growth of ZrAl3, with solid AlN favoured", "425 to 450 °C": "no growth of ZrAl3, with solid AlN favoured; the co-reactant by itself, from the clean face, goes on depositing its own metal", "475 to 650 °C": "the equations couldn't be integrated"}, "°C": [100, 150, 200, 250, 300, 350, 400], "Zr in a cycle": [0, 0, 0, 0, 0, 0, 0], "Al in a cycle": [0, 0, 0.0056, 0.079, 0.35, 0.78, 0.61], "Zr from the precursor alone, with no sink for its carbon": [0, 0, 0, 0, 0, 0, 0], "Zr from the precursor alone, if its residues can form solids, and its carbon graphite, with no barrier": [0, 0, 0, 0, 0, 0, 0], "atoms from Al(N(CH3)2)3 alone, in one dose after a long exposure of the clean face": [0, 0, 0, 0.14, 0.19, 0.068, 0.014], "still_changing_in_the_last_cycle": "250 and 300 to 400 °C", "C left in broken ligands by its first dose": [0.73, 2.3, 9.3, 11, 15, 14, 14], "at_400_°C_where_the_cycles_give_no_growth": {"left_on_each_nm2": {"Al*": 6.9, "N*": 4.8, "O*": 2.5, "Zr(cyclo[C(CH2)CHCHCHCH])*": 2.5}, "most_limiting_step": "The face is still slowly filling with C and O, of which the doses remove less than they bring."}}, "optB88-vdW": {"outcomes": {"50 to 125 °C": "no growth of ZrAl3, with solid ZrN favoured", "150 to 200 °C": "no growth of ZrAl3, with solid ZrC favoured", "225 to 325 °C": "no growth of ZrAl3, with solid AlN favoured", "350 °C": "the cycles deposit an excess of the co-reactant's metal, with solid AlN favoured; the co-reactant by itself, from the clean face, goes on depositing its own metal", "375 °C": "no growth of ZrAl3, with solid AlN favoured; the co-reactant by itself, from the clean face, goes on depositing its own metal", "400 to 425 °C": "the cycles deposit an excess of the co-reactant's metal, with solid AlN favoured; the co-reactant by itself, from the clean face, goes on depositing its own metal", "450 to 500 °C": "no growth of ZrAl3, with solid AlN favoured; the co-reactant by itself, from the clean face, goes on depositing its own metal", "525 °C": "the cycles deposit an excess of the co-reactant's metal, off the film's composition, with solid AlN favoured; the co-reactant by itself, from the clean face, goes on depositing its own metal", "550 to 575 °C": "no growth of ZrAl3, with solid Al2O3 favoured; the co-reactant by itself, from the clean face, goes on depositing its own metal", "600 to 625 °C": "the cycles deposit an excess of the co-reactant's metal, off the film's composition, with solid AlN favoured; the co-reactant by itself, from the clean face, goes on depositing its own metal", "650 °C": "the cycles deposit an excess of the co-reactant's metal, off the film's composition, with solid Al2O3 favoured; the co-reactant by itself, from the clean face, goes on depositing its own metal"}, "°C": [100, 150, 200, 250, 300, 350, 400], "Zr in a cycle": [0, 0, 0, 0, 0, 0, 0], "Al in a cycle": [0, 0.013, 0, 0, 0.59, 2.8, 8.1], "Zr from the precursor alone, with no sink for its carbon": [0, 0, 0, 0, 0, 0, 0], "Zr from the precursor alone, if its residues can form solids, and its carbon graphite, with no barrier": [0, 0, 0, 0, 0, 0, 0], "atoms from Al(N(CH3)2)3 alone, in one dose after a long exposure of the clean face": [0, 0, 0.0098, -0.17, 0.011, 6.1, 35], "still_changing_in_the_last_cycle": "175, 325 to 375 and 450 to 575 °C", "C left in broken ligands by its first dose": [0.38, 2.5, 9.0, 12, 15, 15, 14], "at_375_°C_where_the_cycles_give_no_growth": {"left_on_each_nm2": {"Al*": 13, "N*": 10, "O*": 2.5, "Zr(cyclo[C(CH2)CHCHCHCH])*": 2.5}, "most_limiting_step": "The face is still slowly filling with C and O, of which the doses remove less than they bring."}}, "RPBE": {"outcomes": {"50 °C": "no growth of ZrAl3", "75 °C": "no growth of ZrAl3, with solid AlN favoured", "100 °C": "no growth of ZrAl3, with solid ZrN favoured", "125 °C": "no growth of ZrAl3, with solid ZrC favoured", "150 to 175 °C": "no growth of ZrAl3, with solid AlN favoured", "200 to 275 °C": "no growth of ZrAl3; the co-reactant by itself, from the clean face, goes on depositing its own metal", "300 to 650 °C": "the cycles deposit an excess of the co-reactant's metal; the co-reactant by itself, from the clean face, goes on depositing its own metal"}, "°C": [100, 150, 200, 250, 300, 350, 400], "Zr in a cycle": [0, 0, 0, 0, 0, 0, 0], "Al in a cycle": [0, 0, 0.78, 0.76, 2.0, 410, 740], "Zr from the precursor alone, with no sink for its carbon": [0, 0, 0, 0, 0, 0, 0], "Zr from the precursor alone, if its residues can form solids, and its carbon graphite, with no barrier": [0, 0, 0, 0, 0, 0, 0], "atoms from Al(N(CH3)2)3 alone, in one dose after a long exposure of the clean face": [0, 0, 0.27, 0.76, 260, 350, 710], "still_changing_in_the_last_cycle": "300 to 325 °C", "where_the_film_loses_almost_only_Al,_which_can't_last": "125 °C", "C left in broken ligands by its first dose": [0, 0, 0, 0, 0, 0, 0], "at_275_°C_where_the_cycles_give_no_growth": {"left_on_each_nm2": {"Al*": 12, "N*": 0.059}}}, "rev-vdW-DF2, if every adsorbate crowds every other": {"50 to 300 °C": "no growth of ZrAl3, with solid ZrC favoured", "325 °C": "no growth of ZrAl3, with solid C favoured", "350 to 550 °C": "no growth of ZrAl3, with solid ZrN favoured", "575 °C": "unlimited growth, with solid ZrC favoured", "600 to 625 °C": "self-limited growth, with solid Al2O3 favoured; the precursor by itself deposits more if its residues can form ZrC", "650 °C": "unlimited growth, off the film's composition, with solid C favoured; the co-reactant by itself, from the clean face, goes on depositing its own metal; the precursor by itself deposits more if its residues can form ZrC"}}, "one_simulated_cycle": {"about": "Cycle 100 of rev-vdW-DF2's simulation at 400 °C, on each nm². Only the largest amounts are given.", "doses": [{"dose": "Zr(CH3O)(MeCp)2(CH3)", "gases_given_off_less_taken_up": {}, "left_after_its_purge": {"Al*": 10, "N*": 7.6, "O*": 2.5, "Zr(cyclo[C(CH2)CHCHCHCH])*": 2.5}, "change_in_solids": {}}, {"dose": "Al(N(CH3)2)3", "gases_given_off_less_taken_up": {"CH3NCH2(g)": 49, "AlH(N(CH3)2)2(g)": 48, "[Al(N(CH3)2)3]2(g)": -19, "Al(N(CH3)2)3(g)": -9.8, "H2(g)": 0.17, "HCN(g)": 0.015, "Al(N(CH3)2)2(CH3)(g)": 0.015}, "left_after_its_purge": {"Al*": 10, "N*": 7.6, "O*": 2.5, "Zr(cyclo[C(CH2)CHCHCHCH])*": 2.5}, "change_in_solids": {"Al(s)": 0.091}}, {"dose": "H2", "gases_given_off_less_taken_up": {"CH3NCH2(g)": 0.043, "H2(g)": 0.015, "HN(CH3)2(g)": 0.007}, "left_after_its_purge": {"Al*": 10, "N*": 7.6, "O*": 2.5, "Zr(cyclo[C(CH2)CHCHCHCH])*": 2.5}, "change_in_solids": {"Al(s)": 0.025}}]}, "simulated_window_up_to_400_°C": {"rev-vdW-DF2": "none", "r²SCAN+rVV10": "none", "optB88-vdW": "none", "RPBE": "none", "agreement": "No functional has one.", "rev-vdW-DF2, if every adsorbate crowds every other": "none"}}